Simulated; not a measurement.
{"formula": "CaLaPd5Si2", "space_group": "P4/mmm", "property": "relaxed structure and formation energy", "method": {"name": "r²SCAN", "program": "dft", "known_error": "On alloys and other crystals with few anions or none in our tests, it missed measured formation enthalpies by 0.05 eV per atom and volumes by 1.5% on average. Its competing phases and elements may have used any of our builds. Put on one zero, their energies agreed within 0.13 meV per atom in nine of ten, but about one magnetic run in fifty ended in another state."}, "notes": ["A learned potential took the relaxation's first steps, and DFT finished it. No distortion of lower symmetry was looked for, except any that an order of spins or orbitals brings, so the crystal may be unstable against one.", "The hull is built from a list of measured and predicted phases of these elements, in the same method. Most of those were relaxed by a learned potential and then loosely by DFT, which in a few left the potential's cell as it was.", "In our tests the cohesive energies of 22 transition metals missed by 0.4 eV per atom on average, and a compound carries its elements' errors in proportion.", "The states at the Fermi level are averaged over about 0.1 eV.", "A label such as Pd1 counts that element's sites, in the structure's order.", "Our list of phases has no other structure of this formula, so none was compared."], "structure": {"cell": {"a": 4.235, "c": 9.014}, "sites": [["Ca", "1a", 0, 0, 0], ["La", "1b", 0, 0, 0.5], ["Pd", "1d", 0.5, 0.5, 0.5], ["Pd", "4i", 0, 0.5, 0.2624], ["Si", "2h", 0.5, 0.5, 0.1339]], "relaxed_in": "r²SCAN", "before_relaxation": {"source": "a calculated one from the Alexandria database", "space_group": "P4/mmm", "cell": {"a": 4.269, "c": 9.018}, "sites": [["Ca", "1a", 0, 0, 0], ["La", "1b", 0, 0, 0.5], ["Pd", "1d", 0.5, 0.5, 0.5], ["Pd", "4i", 0, 0.5, 0.262], ["Si", "2h", 0.5, 0.5, 0.133]]}}, "values": {"formation_energy_eV_per_atom": -0.849, "energy_above_hull_meV_per_atom": 36, "cohesive_energy_eV_per_atom": 4.83, "band_gap_eV": 0.0, "states_at_fermi_level_per_eV_per_atom": 0.42, "unenhanced_sommerfeld_coefficient_mJ_per_K2_per_mol_of_atoms": 0.99, "density_g_per_cm3": 7.88, "volume_Å3_per_atom": 17.96, "magnetic_order": "none", "dimensions_of_bonding": 3, "is_polar": false, "nearest_neighbours_Å": {"Pd–Si": 2.41, "Si–Si": 2.41, "La–Pd": 2.99, "Ca–Pd": 3.17}, "neighbours": {"Ca": "8 Pd at 3.17 Å and 8 Si at 3.23 Å", "La": "12 Pd (4 at 2.99 and 8 at 3.01 Å) [cuboctahedron]", "Pd1": "4 La at 2.99 Å and 8 Pd at 3.01 Å", "Pd2": "2 Si at 2.41 Å (123° apart), 6 Pd (4 at 2.99 and 2 at 3.01 Å), 2 La at 3.01 Å and 2 Ca at 3.17 Å", "Si": "1 Si at 2.41 Å, 4 Pd at 2.41 Å and 4 Ca at 3.23 Å"}, "lowest_mixture_of_other_formulas": [{"formula": "LaPd3Si", "space_group": "P4mm", "share_of_atoms": 0.556, "formation_energy_eV_per_atom": -0.915, "structure_is_by_analogy": true}, {"formula": "CaPd2Si", "space_group": "Pnma", "share_of_atoms": 0.444, "formation_energy_eV_per_atom": -0.846, "structure_is_from": "OQMD"}], "energy_above_that_mixture_meV_per_atom": 36}, "notes_on_the_results": {"notes": ["The formation energy is relative to fcc Ca, double hcp La, fcc Pd (ferromagnetic in r²SCAN, unlike the real metal; the moments lower that metal by about 10 meV per Pd atom) and diamond Si.", "No lower state came from starting with parallel spins."]}, "run_times": {"relaxation_and_ground_state": ["The learned potential PET-MAD, first guess at the structure, which DFT may not use (9 atoms): 10 s on 4 vCPUs (Intel Xeon).", "r²SCAN single point, 5 runs (9 atoms): from 7 s (196 k-points, light settings) to 15 s (576 k-points) on 4 vCPUs (AMD EPYC), summing to 55 s.", "r²SCAN relaxation (9 atoms, 216 k-points, 5 steps): 17 s on 4 vCPUs (AMD EPYC).", "r²SCAN single point with band energies (9 atoms, 294 k-points, bands at 144 k-points): 14 s on 16 vCPUs (AMD EPYC).", "Together these used 9.2 vCPU-minutes."]}}